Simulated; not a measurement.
{"formula": "ZrCo4Pd", "space_group": "F-43m", "property": "relaxed structure and formation energy", "method": {"name": "r²SCAN", "program": "dft", "known_error": "On magnetic metals in our tests, it missed measured formation enthalpies by 0.08 eV per atom and volumes by 2% on average. Its competing phases and elements may have used any of our builds. Put on one zero, their energies agreed within 0.13 meV per atom in nine of ten, but about one magnetic run in fifty ended in another state."}, "notes": ["A learned potential took the relaxation's first steps, and DFT finished it. No distortion of lower symmetry was looked for, except any that an order of spins or orbitals brings, so the crystal may be unstable against one.", "The hull is built from a list of measured and predicted phases of these elements, in the same method. Most of those were relaxed by a learned potential and then loosely by DFT, which in a few left the potential's cell as it was.", "In our tests the cohesive energies of 22 transition metals missed by 0.4 eV per atom on average, and a compound carries its elements' errors in proportion.", "The states at the Fermi level are averaged over about 0.1 eV.", "The formation energy is relative to ω-Zr (lower in r²SCAN than its usual form), ferromagnetic fcc Co (lower in r²SCAN than its usual form) and fcc Pd (ferromagnetic in r²SCAN, unlike the real metal; the moments lower that metal by about 10 meV per Pd atom).", "Our list of phases has no other structure of this formula, so none was compared.", "r²SCAN puts the magnetic metals Cr, Fe and Co too low in energy beside many of their compounds, so one that has been made can seem unstable, most of all where that element is among its competing phases. In our tests, the formation energies of CoSb, Co₂P, Zr₂Co, HfCo₂, FeGe, FeSi and Cr₃Si lay about 0.1 to 0.2 eV per atom above measured ones, but those of Pt's alloys with Cr or Fe (CrPt₃, FePt, FePt₃ and Fe₃Pt) lay about as far below.", "r²SCAN can give a metal moments that are too large, or that the real one lacks, and can choose the wrong order."], "values": {"formation_energy_eV_per_atom": -0.229, "energy_above_hull_meV_per_atom": 64, "cohesive_energy_eV_per_atom": 5.01, "band_gap_eV": 0.0, "states_at_fermi_level_per_eV_per_atom": 1.04, "unenhanced_sommerfeld_coefficient_mJ_per_K2_per_mol_of_atoms": 2.45, "density_g_per_cm3": 9.14, "volume_Å3_per_atom": 13.12, "magnetic_order": "ferromagnetic", "kind_of_order_is_decided_in_this_method": true, "net_moment_μB_per_formula_unit": 6.3, "dimensions_of_bonding": 3, "is_polar": false, "nearest_neighbours_Å": {"Co–Co": 2.4, "Co–Pd": 2.82, "Zr–Co": 2.82}, "neighbours": {"Zr": "12 Co at 2.82 Å and 4 Pd at 2.95 Å", "Co": "6 Co (3 at 2.40 and 3 at 2.41 Å), 3 Zr at 2.82 Å and 3 Pd at 2.82 Å [icosahedron]", "Pd": "12 Co at 2.82 Å and 4 Zr at 2.95 Å"}, "lowest_mixture_of_other_formulas": [{"formula": "Zr6Co23", "space_group": "Fm-3m", "share_of_atoms": 0.537, "formation_energy_eV_per_atom": -0.195, "structure_is_from": "the Materials Project"}, {"formula": "Co", "share_of_atoms": 0.241}, {"formula": "ZrPd3", "space_group": "P6_3/mmc", "share_of_atoms": 0.222, "formation_energy_eV_per_atom": -0.847, "structure_is_from": "the Materials Project"}], "energy_above_that_mixture_meV_per_atom": 64}, "structure": {"cell": {"a": 6.803}, "sites": [["Zr", "4a", 0, 0, 0], ["Co", "16e", 0.6252, 0.6252, 0.6252], ["Pd", "4c", 0.25, 0.25, 0.25]], "relaxed_in": "r²SCAN", "before_relaxation": {"source": "a calculated one from the Alexandria database", "space_group": "F-43m", "cell": {"a": 6.831}, "sites": [["Zr", "4a", 0, 0, 0], ["Co", "16e", 0.6241, 0.6241, 0.6241], ["Pd", "4c", 0.25, 0.25, 0.25]]}}, "run_times": {"relaxation_and_ground_state": ["The learned potential PET-OMat, first guess at the structure, which DFT may not use (6 atoms): 8 s on 4 vCPUs (AMD EPYC).", "r²SCAN single point, 2 runs (6 atoms, spin-polarised): 11 s (5×5×5 k-mesh) and 14 s (8×8×8 k-mesh, light settings) on 4 vCPUs (AMD EPYC).", "r²SCAN relaxation (6 atoms, 8×8×8 k-mesh, spin-polarised, 5 steps): 19 s on 4 vCPUs (AMD EPYC).", "r²SCAN relaxation, 4 runs (spin-polarised): from 18 s (6 atoms, 8×8×8 k-mesh, 6 steps) to 29 s (12 atoms, 256 k-points, 6 steps) on 16 vCPUs (AMD EPYC), summing to 98 s.", "r²SCAN single point, 9 runs: from 6 s (6 atoms, 8×8×8 k-mesh, light settings) to 34 s (12 atoms, 256 k-points, spin-polarised, light settings) on 4 vCPUs (AMD EPYC), summing to 3.1 min.", "r²SCAN single point, 3 runs (12 atoms, spin-polarised): from 16 s (500 k-points) to 22 s (576 k-points) on 16 vCPUs (AMD EPYC), summing to 60 s.", "r²SCAN single point with band energies (6 atoms, 10×10×10 k-mesh, bands at 108 k-points, spin-polarised): 24 s on 4 vCPUs (AMD EPYC).", "Together these used 59 vCPU-minutes."]}}